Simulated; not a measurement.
{"formula": "K9Fe2O7", "space_group": "P2_13", "property": "orbital make-up of the electronic states", "method": {"name": "r²SCAN+U (U = 2.5 eV on Fe), with Löwdin's projections of the states", "program": "our DFT code", "known_error": "In our tests on eleven compounds of Cr to Ni, VASP's U, which acts on other orbitals than our DFT code's, gave the d states 1 to 9 points more of the valence edge, in one made the lowest empty state another band's, and moved the d states' centre up by up to 0.4 eV and the anion's p down by up to 0.6 in the five where those were compared, while another choice of orbitals often changes a share by 10 to 60% of itself."}, "notes": ["Our DFT code projects the states on free atoms' orbitals, made orthogonal by Löwdin's method, and our own script averages over energy, so counts and shares are approximate.", "A shell's centre is the mean energy of the middle 80% of its filled states, over all its element's atoms, and its marks are the means around their 10% and 90% points. Its count includes its share of the bonds, so a formally empty shell has one too.", "What a shell has below the lowest energy that is counted, as in the 2s bands of N, O and F, is left out, so its count can be short.", "Energies are from the valence-band top, and states are counted down to −12 eV, or −17 for K 3p. A shell may have gaps between its marks, so its centre is a mean and needn't be a level. Weight in a distant band can pull a mark far out, and the centre too.", "The U lowers the filled states of the shell that it acts on and raises the empty ones, so these figures depend on its size.", "The shares of the highest filled and the lowest empty state are means over any states that are degenerate with them. Those within 0.3 eV can differ, since a flatter band nearby can outweigh that state.", "The remaining notes are on the crystal's structure and ground state.", "In our tests on oxides, the gap in r²SCAN with a U missed measured ones by 0.5 eV on average, and was about as often too wide as too narrow.", "r²SCAN+U can choose the wrong magnetic order, or give one to a crystal that really has none."], "caution": "Some of these results are doubtful; see the notes after them.", "values": {"filled_shells": {"K 3p": {"electrons_per_atom": 5.9, "centre_eV": -13.75, "lower_mark_eV": -14.3, "upper_mark_eV": -13.3}, "Fe 3d": {"electrons_per_atom": 6.0, "centre_eV": -3.96, "lower_mark_eV": -5.7, "upper_mark_eV": -0.4}, "O 2p": {"electrons_per_atom": 5.3, "centre_eV": -1.73, "lower_mark_eV": -3.1, "upper_mark_eV": -0.6}}, "shares_within_0.3_eV_of_the_valence_band_top_percent": {"O 2p": 49, "Fe 3d": 40, "the rest": 11}, "shares_within_0.3_eV_of_the_conduction_band_bottom_percent": {"O 2p": 5, "Fe 3d": 3, "the rest": 92}, "shares_of_the_highest_filled_state_percent": {"O 2p": 70, "Fe 3d": 25, "the rest": 5}, "shares_of_the_lowest_empty_state_percent": {"Fe 3d": 3, "O 2p": 2, "the rest": 95}, "other_spins_edge_below_the_valence_band_top_eV": 0.26, "other_spins_edge_above_the_conduction_band_bottom_eV": 0.37, "top_and_bottom_have_opposite_spins": false}, "structure": {"cell": {"a": 10.942}, "sites": [["K", "4a", 0.0189, 0.0189, 0.0189], ["K", "4a", 0.1823, 0.1823, 0.1823], ["K", "4a", 0.8511, 0.8511, 0.8511], ["K", "12b", 0.0296, 0.788, 0.5837], ["K", "12b", 0.0359, 0.7458, 0.089], ["Fe", "4a", 0.3476, 0.3476, 0.3476], ["Fe", "4a", 0.6775, 0.6775, 0.6775], ["O", "4a", 0.4496, 0.4496, 0.4496], ["O", "12b", 0.0651, 0.6925, 0.3327], ["O", "12b", 0.0921, 0.8169, 0.8451]], "relaxed_in": "r²SCAN+U (U = 2.5 eV on Fe)", "starting_structure": "a calculated one from the Materials Project"}, "ground_state": {"method": "r²SCAN+U", "program": "our DFT code", "energy_above_hull_meV_per_atom": 0, "magnetic_order": "ferromagnetic", "kind_of_order_is_decided_in_this_method": false}, "notes_on_the_results": {"notes": ["The highest energy at which K 3p holds most of the states is −13.08 eV, and the next band begins 7.35 eV above that.", "The rest of the states lies in shells that aren't named, such as most elements' outer s, or in no orbital, as between the atoms. At the conduction-band bottom it is so large that the named shells are a poor description. Most metals' empty p shells aren't projected on, so their neighbours' counts and shares take in part of that weight.", "The remaining notes are on the crystal's structure and ground state.", "The magnetic order is undecided, since the lowest states are too close to rank with confidence.", "The gap depends on the order: in r²SCAN+U and on the same k-points, another state, with opposed spins and no net moment, has a gap that is 0.18 eV wider.", "The electrons with a U may settle in several states, and this is the lowest that a search found in this cell."]}, "run_times": {"this_property": ["Our DFT code, r²SCAN+U single point with density of states (72 atoms, 3×3×3 k-mesh, 5×5×5 k-mesh for the density of states, spin-polarised): 6.5 min on 16 vCPUs (AMD EPYC)."]}}